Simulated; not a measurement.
{"formula": "La2ZnIrO6", "space_group": "P2_1/c", "property": "shifts of the vibrations at Γ with pressure", "method": {"name": "harmonic modes at Γ, from force constants by displacements in r²SCAN, in cells with 1% less and more volume, with the shape and atoms relaxed, in the same magnetic order", "program": "The DFT code, with our own scripts for the modes and their slopes", "known_error": "We haven't tested a magnet's slopes against measurement, but in 14 insulators without moments, half of 62 measured slopes, all under 10 cm⁻¹ per GPa, were met within 0.4."}, "notes": ["A Grüneisen parameter is −d ln ν/d ln V, and a slope is that times the frequency over the bulk modulus, both at zero pressure and 0 K.", "In our tests, two codes' Grüneisen parameters differed by up to 0.15 for lines above 170 cm⁻¹, and mostly by up to 0.4 for those from 90 to 150, and none under 90 was compared. For a line near 90 cm⁻¹ that pressure softens fast, they were −5.9 and −4.4.", "Polar modes are taken at their transverse frequencies.", "The cell's angles change too, so the axes' changes needn't add up to the volume's.", "The values leave out spin–orbit coupling.", "The remaining notes are on the crystal's structure and ground state.", "The magnetic orders were compared without spin–orbit coupling, which is strong on Ir, and can change which is lowest.", "r²SCAN can choose the wrong magnetic order, or give one to a crystal that really has none."], "caution": "The crystal's structure or ground state is in some doubt; see the notes after the results.", "values": {"highest_mode_slope_cm-1_per_GPa": 6.0, "highest_mode_gruneisen_parameter": 1.5, "least_gruneisen_parameter_of_modes_from_50_cm-1": -0.59, "modes": [{"frequency_cm-1": 73, "symmetry": "Au", "allowed_in": "infrared", "gruneisen_parameter": 1.9, "slope_cm-1_per_GPa": 0.8, "kinetic_energy_and_motion": "La 75%, Ir 15%"}, {"frequency_cm-1": 86, "symmetry": "Ag", "allowed_in": "Raman", "gruneisen_parameter": -0.1, "slope_cm-1_per_GPa": 0.0, "kinetic_energy_and_motion": "La 93%"}, {"frequency_cm-1": 90, "symmetry": "Bg", "allowed_in": "Raman", "gruneisen_parameter": 1.0, "slope_cm-1_per_GPa": 0.5, "kinetic_energy_and_motion": "La 96%"}, {"frequency_cm-1": 106, "symmetry": "Au", "allowed_in": "infrared", "gruneisen_parameter": 2.5, "slope_cm-1_per_GPa": 1.6, "kinetic_energy_and_motion": "La 67%, Zn 16%"}, {"frequency_cm-1": 112, "symmetry": "Bu", "allowed_in": "infrared", "gruneisen_parameter": 2.1, "slope_cm-1_per_GPa": 1.4, "kinetic_energy_and_motion": "La 57%, Ir 23%"}, {"frequency_cm-1": 119, "symmetry": "Au", "allowed_in": "infrared", "gruneisen_parameter": 1.3, "slope_cm-1_per_GPa": 0.9, "kinetic_energy_and_motion": "Ir 40%, Zn 32%, La 19%"}, {"frequency_cm-1": 120, "symmetry": "Bu", "allowed_in": "infrared", "gruneisen_parameter": 0.9, "slope_cm-1_per_GPa": 0.7, "kinetic_energy_and_motion": "Ir 54%, Zn 29%"}, {"frequency_cm-1": 132, "symmetry": "Bu", "allowed_in": "infrared", "gruneisen_parameter": 1.8, "slope_cm-1_per_GPa": 1.4, "kinetic_energy_and_motion": "La 56%, Ir 29%"}, {"frequency_cm-1": 133, "symmetry": "Ag", "allowed_in": "Raman", "gruneisen_parameter": 2.0, "slope_cm-1_per_GPa": 1.6, "kinetic_energy_and_motion": "La 93%"}, {"frequency_cm-1": 137, "symmetry": "Au", "allowed_in": "infrared", "gruneisen_parameter": 0.4, "slope_cm-1_per_GPa": 0.3, "kinetic_energy_and_motion": "Ir 62%, Zn 25%"}, {"frequency_cm-1": 138, "symmetry": "Ag", "allowed_in": "Raman", "gruneisen_parameter": 1.7, "slope_cm-1_per_GPa": 1.4, "kinetic_energy_and_motion": "La 90%"}, {"frequency_cm-1": 138, "symmetry": "Bu", "allowed_in": "infrared", "gruneisen_parameter": 1.5, "slope_cm-1_per_GPa": 1.2, "kinetic_energy_and_motion": "La 49%, Ir 29%"}, {"frequency_cm-1": 144, "symmetry": "Au", "allowed_in": "infrared", "gruneisen_parameter": 1.1, "slope_cm-1_per_GPa": 0.9, "kinetic_energy_and_motion": "La 44%, Ir 41%"}, {"frequency_cm-1": 149, "symmetry": "Bg", "allowed_in": "Raman", "gruneisen_parameter": 1.3, "slope_cm-1_per_GPa": 1.1, "kinetic_energy_and_motion": "La 94%"}, {"frequency_cm-1": 154, "symmetry": "Bg", "allowed_in": "Raman", "gruneisen_parameter": 1.3, "slope_cm-1_per_GPa": 1.2, "kinetic_energy_and_motion": "La 84%, O 16%"}, {"frequency_cm-1": 183, "symmetry": "Au", "allowed_in": "infrared", "gruneisen_parameter": 3.03, "slope_cm-1_per_GPa": 3.3, "kinetic_energy_and_motion": "Zn 61%, Ir 21%"}, {"frequency_cm-1": 183, "symmetry": "Bu", "allowed_in": "infrared", "gruneisen_parameter": 3.32, "slope_cm-1_per_GPa": 3.6, "kinetic_energy_and_motion": "Zn 71%"}, {"frequency_cm-1": 187, "symmetry": "Bg", "allowed_in": "Raman", "gruneisen_parameter": 0.04, "slope_cm-1_per_GPa": 0.0, "kinetic_energy_and_motion": "O 92%"}, {"frequency_cm-1": 197, "symmetry": "Bu", "allowed_in": "infrared", "gruneisen_parameter": 2.79, "slope_cm-1_per_GPa": 3.3, "kinetic_energy_and_motion": "Zn 79%"}, {"frequency_cm-1": 199, "symmetry": "Au", "allowed_in": "infrared", "gruneisen_parameter": 2.57, "slope_cm-1_per_GPa": 3.0, "kinetic_energy_and_motion": "Zn 75%"}, {"frequency_cm-1": 200, "symmetry": "Ag", "allowed_in": "Raman", "gruneisen_parameter": 0.67, "slope_cm-1_per_GPa": 0.8, "kinetic_energy_and_motion": "O 82%, La 18%"}, {"frequency_cm-1": 207, "symmetry": "Bg", "allowed_in": "Raman", "gruneisen_parameter": -0.59, "slope_cm-1_per_GPa": -0.7, "kinetic_energy_and_motion": "O 99%"}, {"frequency_cm-1": 214, "symmetry": "Au", "allowed_in": "infrared", "gruneisen_parameter": 2.49, "slope_cm-1_per_GPa": 3.2, "kinetic_energy_and_motion": "Zn 61%, La 24%"}, {"frequency_cm-1": 222, "symmetry": "Bu", "allowed_in": "infrared", "gruneisen_parameter": 1.89, "slope_cm-1_per_GPa": 2.5, "kinetic_energy_and_motion": "Zn 60%, La 23%"}, {"frequency_cm-1": 236, "symmetry": "Ag", "allowed_in": "Raman", "gruneisen_parameter": 0.71, "slope_cm-1_per_GPa": 1.0, "kinetic_energy_and_motion": "O 98%"}, {"frequency_cm-1": 258, "symmetry": "Ag", "allowed_in": "Raman", "gruneisen_parameter": -0.41, "slope_cm-1_per_GPa": -0.6, "kinetic_energy_and_motion": "O 99%"}, {"frequency_cm-1": 258, "symmetry": "Au", "allowed_in": "infrared", "gruneisen_parameter": 1.0, "slope_cm-1_per_GPa": 1.5, "kinetic_energy_and_motion": "O 96%"}, {"frequency_cm-1": 273, "symmetry": "Bu", "allowed_in": "infrared", "gruneisen_parameter": 0.9, "slope_cm-1_per_GPa": 1.5, "kinetic_energy_and_motion": "O 89%"}, {"frequency_cm-1": 283, "symmetry": "Au", "allowed_in": "infrared", "gruneisen_parameter": 0.36, "slope_cm-1_per_GPa": 0.6, "kinetic_energy_and_motion": "O 91%"}, {"frequency_cm-1": 291, "symmetry": "Bu", "allowed_in": "infrared", "gruneisen_parameter": 0.81, "slope_cm-1_per_GPa": 1.4, "kinetic_energy_and_motion": "O 88%"}, {"frequency_cm-1": 296, "symmetry": "Bg", "allowed_in": "Raman", "gruneisen_parameter": 1.74, "slope_cm-1_per_GPa": 3.1, "kinetic_energy_and_motion": "O 92%"}, {"frequency_cm-1": 314, "symmetry": "Bu", "allowed_in": "infrared", "gruneisen_parameter": 0.21, "slope_cm-1_per_GPa": 0.4, "kinetic_energy_and_motion": "O 88%"}, {"frequency_cm-1": 315, "symmetry": "Au", "allowed_in": "infrared", "gruneisen_parameter": 0.37, "slope_cm-1_per_GPa": 0.7, "kinetic_energy_and_motion": "O 85%"}, {"frequency_cm-1": 315, "symmetry": "Ag", "allowed_in": "Raman", "gruneisen_parameter": 1.29, "slope_cm-1_per_GPa": 2.4, "kinetic_energy_and_motion": "O 98%"}, {"frequency_cm-1": 350, "symmetry": "Bg", "allowed_in": "Raman", "gruneisen_parameter": 0.91, "slope_cm-1_per_GPa": 1.9, "kinetic_energy_and_motion": "O 93%"}, {"frequency_cm-1": 351, "symmetry": "Au", "allowed_in": "infrared", "gruneisen_parameter": 1.5, "slope_cm-1_per_GPa": 3.2, "kinetic_energy_and_motion": "O 92%"}, {"frequency_cm-1": 362, "symmetry": "Ag", "allowed_in": "Raman", "gruneisen_parameter": 1.16, "slope_cm-1_per_GPa": 2.5, "kinetic_energy_and_motion": "O 99%"}, {"frequency_cm-1": 364, "symmetry": "Bg", "allowed_in": "Raman", "gruneisen_parameter": 0.35, "slope_cm-1_per_GPa": 0.8, "kinetic_energy_and_motion": "O 98%"}, {"frequency_cm-1": 364, "symmetry": "Bu", "allowed_in": "infrared", "gruneisen_parameter": 0.91, "slope_cm-1_per_GPa": 2.0, "kinetic_energy_and_motion": "O 90%"}, {"frequency_cm-1": 375, "symmetry": "Ag", "allowed_in": "Raman", "gruneisen_parameter": 1.1, "slope_cm-1_per_GPa": 2.5, "kinetic_energy_and_motion": "O 100%"}, {"frequency_cm-1": 381, "symmetry": "Au", "allowed_in": "infrared", "gruneisen_parameter": 1.14, "slope_cm-1_per_GPa": 2.6, "kinetic_energy_and_motion": "O 95%"}, {"frequency_cm-1": 384, "symmetry": "Bu", "allowed_in": "infrared", "gruneisen_parameter": 1.09, "slope_cm-1_per_GPa": 2.5, "kinetic_energy_and_motion": "O 87%"}, {"frequency_cm-1": 424, "symmetry": "Bg", "allowed_in": "Raman", "gruneisen_parameter": 1.04, "slope_cm-1_per_GPa": 2.6, "kinetic_energy_and_motion": "O 100%"}, {"frequency_cm-1": 427, "symmetry": "Bu", "allowed_in": "infrared", "gruneisen_parameter": 0.86, "slope_cm-1_per_GPa": 2.2, "kinetic_energy_and_motion": "O 98%"}, {"frequency_cm-1": 429, "symmetry": "Au", "allowed_in": "infrared", "gruneisen_parameter": 1.41, "slope_cm-1_per_GPa": 3.6, "kinetic_energy_and_motion": "O 97%"}, {"frequency_cm-1": 518, "symmetry": "Bu", "allowed_in": "infrared", "gruneisen_parameter": 2.26, "slope_cm-1_per_GPa": 7.0, "kinetic_energy_and_motion": "O 90%; stretches Ir–O and Zn–O"}, {"frequency_cm-1": 523, "symmetry": "Ag", "allowed_in": "Raman", "gruneisen_parameter": 1.99, "slope_cm-1_per_GPa": 6.2, "kinetic_energy_and_motion": "O 100%; stretches Ir–O and Zn–O"}, {"frequency_cm-1": 523, "symmetry": "Au", "allowed_in": "infrared", "gruneisen_parameter": 2.32, "slope_cm-1_per_GPa": 7.2, "kinetic_energy_and_motion": "O 91%; stretches Ir–O and Zn–O"}, {"frequency_cm-1": 534, "symmetry": "Bu", "allowed_in": "infrared", "gruneisen_parameter": 2.19, "slope_cm-1_per_GPa": 7.0, "kinetic_energy_and_motion": "O 94%; stretches Ir–O and Zn–O"}, {"frequency_cm-1": 535, "symmetry": "Au", "allowed_in": "infrared", "gruneisen_parameter": 2.08, "slope_cm-1_per_GPa": 6.7, "kinetic_energy_and_motion": "O 91%; stretches Ir–O"}, {"frequency_cm-1": 544, "symmetry": "Bg", "allowed_in": "Raman", "gruneisen_parameter": 1.74, "slope_cm-1_per_GPa": 5.7, "kinetic_energy_and_motion": "O 100%; stretches Ir–O"}, {"frequency_cm-1": 552, "symmetry": "Ag", "allowed_in": "Raman", "gruneisen_parameter": 1.76, "slope_cm-1_per_GPa": 5.8, "kinetic_energy_and_motion": "O 100%; stretches Ir–O and Zn–O"}, {"frequency_cm-1": 556, "symmetry": "Bu", "allowed_in": "infrared", "gruneisen_parameter": 2.05, "slope_cm-1_per_GPa": 6.8, "kinetic_energy_and_motion": "O 93%; stretches Ir–O and Zn–O"}, {"frequency_cm-1": 575, "symmetry": "Au", "allowed_in": "infrared", "gruneisen_parameter": 1.66, "slope_cm-1_per_GPa": 5.7, "kinetic_energy_and_motion": "O 91%; stretches Ir–O"}, {"frequency_cm-1": 592, "symmetry": "Bg", "allowed_in": "Raman", "gruneisen_parameter": 1.4, "slope_cm-1_per_GPa": 5.0, "kinetic_energy_and_motion": "O 100%; stretches Ir–O and Zn–O"}, {"frequency_cm-1": 636, "symmetry": "Bg", "allowed_in": "Raman", "gruneisen_parameter": 1.7, "slope_cm-1_per_GPa": 6.5, "kinetic_energy_and_motion": "O 100%; stretches Ir–O and Zn–O"}, {"frequency_cm-1": 668, "symmetry": "Ag", "allowed_in": "Raman", "gruneisen_parameter": 1.5, "slope_cm-1_per_GPa": 6.0, "kinetic_energy_and_motion": "O 100%; stretches Ir–O and Zn–O"}], "bulk_modulus_GPa": 167, "percent_change_of_axes_for_1_percent_of_volume": {"a": 0.21, "b": 0.51, "c": 0.26}}, "structure": {"cell": {"a": 5.59, "b": 5.723, "c": 9.631, "beta": 125.12}, "sites": [["La", "4e", 0.2348, 0.0523, 0.7487], ["Zn", "2a", 0, 0, 0], ["Ir", "2d", 0.5, 0, 0.5], ["O", "4e", 0.1552, 0.2052, 0.4516], ["O", "4e", 0.2588, 0.7132, 0.4543], ["O", "4e", 0.3427, 0.0193, 0.2542]], "relaxed_in": "r²SCAN", "starting_structure": "a calculated one from the Materials Project"}, "ground_state": {"method": "r²SCAN", "program": "dft", "energy_above_hull_meV_per_atom": 12, "magnetic_order": "ferromagnetic", "kind_of_order_is_decided_in_this_method": false}, "notes_on_the_results": {"notes": ["A separate calculation of its harmonic spectrum, by frozen waves, found no imaginary mode at its own wavevectors.", "The remaining notes are on the crystal's structure and ground state.", "The magnetic order is undecided, since the lowest states are too close to rank with confidence.", "The gap depends on the order: in r²SCAN and on the same k-points, another state, with opposed spins and no net moment, has a gap that is 0.16 eV wider.", "Without a U, the gap in r²SCAN of a compound with moments on an open d shell can be several times too narrow."]}, "run_times": {"this_property": ["r²SCAN relaxation in a fixed cell, 7 runs (20 atoms, 150 k-points, spin-polarised): from 26 s (2 steps) to 64 s (6 steps) on 16 vCPUs (AMD EPYC), summing to 5.1 min.", "r²SCAN finite-difference Γ-point phonons with their ground state, 3 runs (20 atoms, 150 k-points, spin-polarised): 10 to 38 min each on 16 vCPUs, summing to 76 min.", "Together these used 21 vCPU-hours."]}}